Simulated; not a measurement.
{"formula": "Ba2AgO2F", "space_group": "R-3m", "property": "large polarons", "method": {"name": "r²SCAN, by Fröhlich's model and Feynman's solution of it, from the band masses, the Born charges and the vibrations at Γ", "program": "dft", "known_error": "In our tests on six simple semiconductors and halides, the electrons' coupling lay within 20% of the value that follows from measurements in five (listed by Devreese, arXiv:cond-mat/0004497) and was half of it in CuCl (whose measured phonon we took from memory), and holes, edges of d or f bands and compounds of Pb, Bi or Po weren't tested."}, "notes": ["Masses are in electron masses, at the polar phonons' energy from each band edge, and α is the Fröhlich coupling. The model leaves out short-range forces, which can trap a carrier whatever its α.", "Here k is in the reciprocal vectors of the cell that is given.", "The remaining notes are on the crystal's structure and ground state.", "r²SCAN puts Cu's and Ag's filled d levels too high, so such a compound's gap is typically 0.8 to 1.5 eV too narrow, and can close."], "caution": "Some of these results are doubtful; see the notes after them.", "structure": {"cell": {"a": 4.186, "c": 26.774}, "sites": [["Ag", "3a", 0, 0, 0], ["Ba", "6c", 0, 0, 0.2297], ["O", "6c", 0, 0, 0.0757], ["F", "3b", 0, 0, 0.5]], "relaxed_in": "r²SCAN", "starting_structure": "a calculated one from the Alexandria database"}, "values": {"electron_frohlich_coupling": null, "electron_polaron_binding_meV": null, "electron_polaron_mass_m_e": null, "hole_frohlich_coupling": null, "hole_polaron_binding_meV": null, "hole_polaron_mass_m_e": null, "mean_longitudinal_polar_phonon_meV": 36}, "ground_state": {"method": "r²SCAN", "program": "dft", "energy_above_hull_meV_per_atom": 50, "magnetic_order": "none"}, "notes_on_the_results": {"notes": ["ε∞ is 3.47 and ε₀ is 10.7, and 1/ε∞ − 1/ε₀, as a mean over directions, is 0.194. The longitudinal polar modes that screen most lie between 20 and 68 meV. One mean stands for them only roughly.", "Electrons, at Γ: the conductivity mass is 1.0, and α uses ⟨√m⟩² = 1.1. Summed over the polar modes, α is 3.96, and with a mean phonon of 36 meV the length √(ħ/2mω) is 10.0 Å. The polaron is bound by 151 meV, and its mass is 2.7. None of these numbers for the electrons counts as a value, since in r²SCAN another valley at a point near k = (0, 0.45, 0.51), or a flat stretch of the band, lies within 0.05 eV of their edge, and the model leaves that out.", "Holes, at a point near k = (0.28, 0.28, 1.5): the conductivity mass is 3.5, and α uses ⟨√m⟩² = 5.8. Summed over the polar modes, α is 9.36, and with a mean phonon of 36 meV the length √(ħ/2mω) is 4.3 Å. The polaron is bound by 439 meV, and its mass is 1200. With the band's anisotropy, the coupling is taken to add to the polaron's mass as α = 12.63 would in a round band. By direction and band, the masses run from about 2.0 to 34 or more, so one mass stands for them only roughly. The polaron's binding and mass are unsure, since so strongly coupled a carrier may well trap itself and hop, which a large polaron's model doesn't describe. None of these numbers for the holes counts as a value, since in r²SCAN another valley at the zone-boundary point k = (0.5, 0, 0.5), or a flat stretch of the band, lies within 0.05 eV of their edge, and the model leaves that out."]}, "run_times": {"this_property": ["r²SCAN DFPT Γ-point phonons, permittivity and Born charges with their ground state (6 atoms, 100 k-points, further k-points of its own for the field's response): 12 s on 16 vCPUs (Intel Xeon).", "r²SCAN single point with band energies, 6 runs (6 atoms, 100 k-points): from 7 s (bands at 11 k-points) to 25 s (bands at 197 k-points) on 4 vCPUs (Intel Xeon), summing to 66 s.", "Together these used 7.6 vCPU-minutes."]}}